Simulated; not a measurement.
{"material": "amorphous SiO₂/largely crystalline HfO₂ with an oxide layer of 50% Mg and 50% Sc", "family": "dipole layers between amorphous silica and largely crystalline hafnia", "design": {"dopant": "Sc", "codopant": "Mg", "share": 50}, "added_cations_1e14_per_cm2": {"Mg": 3.63, "Sc": 3.63}, "method": "Learned potentials made this structure. NEP89 quenched the two films, and PET-MAD relaxed them, and then, with every mass set to 25 u, melted the middle of the stack at 5000 K, held it at 3200 K for 4.5 ps, cooled it to 1400 K in 9 ps and then to 100 K, and relaxed it. r²SCAN at 500 eV (PAW, Γ point, dipole correction) then relaxed it for up to 12 steps, towards 0.12 eV/Å. Atoms tagged 0 stayed where the potentials put them, and those tagged 2 moved as one body. The undoped stacks' and crystalline oxides' values were calculated beforehand in the DFT code, with the same PAW files. A threshold shift is the vacuum step of a blank, which is the same stack with a layer of HfO₂, less this stack's.", "check_against_measurements": "This method missed its check: for six elements, differences between mean shifts were 0.32 V off, where 0.25 was allowed and predicting no change gives 0.44. That supports a large change's direction, and not its size. The other quantities are unchecked. Measured with Sc alone, in other stacks: −0.05 V for a whole film of its oxide, with fixed charge taken out (Adachi et al., ECS Transactions 11(4), 157, 2007).", "limits": "There is no silicon channel, gate metal or fixed charge, and the layer was put at the interface by hand. The potentials have no explicit long-range electrostatics. PET-MAD's energies favour large dipoles more than r²SCAN's do, so it probably exaggerates differences between layers. The slab's free faces can set its gap. The melt's height is fixed by an assumed volume for each oxide, which the added thickness mostly repeats.", "note": "This is one small glass. Its step scatters from glass to glass by 0.6 to 1.2 V, depending on the layer, so only the mean of many is a prediction. A state's shares are as the DFT code divides it among the atoms, and another division would give other shares.", "zero_of_the_shifts": "The blank only adds HfO₂ to HfO₂, which should shift nothing, yet its vacuum step lies 0.26 ± 0.05 V from that of the stack with no layer, for an unknown cause. So the zero of these shifts is unsure by about that much, and those from the blank were mostly more negative than the measured ones.", "threshold_shift_of_all_cells_V": {"mean": -0.277, "standard_error": 0.072, "cells": 128, "mean_from_the_stack_with_no_layer": -0.012}, "r2SCAN": {"vacuum_step_hafnia_less_silica_eV": -1.411, "slab_gap_eV": 3.957, "highest_filled_state_shares": {"O": 0.94, "Si": 0.02, "Hf": 0.01, "Sc": 0.01, "Mg": 0.02}, "lowest_empty_state_shares": {"O": 0.39, "Si": 0.0, "Hf": 0.6, "Sc": 0.0, "Mg": 0.0}, "threshold_shift_V": -0.208, "largest_force_left_eV_per_angstrom": 0.104, "dopants": {"Mg": {"effective_coordination_number": 4.2, "oxygen_bond_angstrom": 2.008, "share_of_its_oxygens_on_Si": 0.53, "share_of_its_oxygens_on_Hf": 0.68}, "Sc": {"effective_coordination_number": 4.94, "oxygen_bond_angstrom": 2.084, "share_of_its_oxygens_on_Si": 0.55, "share_of_its_oxygens_on_Hf": 0.59}}, "Si_O_Si_bridges": 39, "oxygens_on_one_Si": 18, "O_O_bonds": 0}, "structure_from_the_learned_potentials": {"cell_angstrom": [10.5, 10.5, 29.0], "elements": "O O O O O O Si Si O Si Si O Si Si O O O Si O O O O O Si O Si O O O O O O Si O O Si Si Si O Si O O O O Si O O O Si O O Si Si Si O Si O O O Si O Si O O O Si O O O Si O O O Hf O Hf O O Hf O O O O O Hf Hf O O O O O O Hf O Hf O O O O Hf O O O O O O Hf Hf Hf Hf O O Hf O O O Hf Hf O O O Hf O O O Hf Hf Hf O Hf O O O Hf Hf O O Hf O O O O O Hf O O O Sc O O Sc Mg O Mg O O Mg Sc O O Sc Mg", "tags": "010010110101110000001111100001100101110110010101000011100010001111111111211221122212122212112112111122211112121122222122212122222121121112112111111111111111111111", "positions_angstrom": [[6.141, 8.973, 7.633], [10.324, 4.736, 11.966], [9.391, 1.949, 9.393], [10.166, 5.298, 6.587], [0.977, 7.876, 10.314], [6.963, 2.756, 8.746], [8.354, 3.197, 9.509], [8.563, 10.122, 15.643], [1.742, 6.793, 5.815], [4.339, 8.619, 10.752], [8.683, 5.002, 7.193], [8.865, 0.371, 11.509], [7.212, 6.824, 12.249], [2.32, 1.994, 12.335], [5.403, 3.307, 6.788], [3.148, 7.397, 7.992], [1.824, 9.548, 8.316], [3.17, 6.574, 6.587], [3.683, 3.306, 8.766], [4.172, 9.455, 9.383], [8.504, 0.112, 14.07], [2.007, 3.548, 12.862], [6.413, 7.13, 15.898], [3.346, 3.594, 10.288], [4.273, 7.032, 10.421], [0.199, 6.823, 6.338], [8.494, 9.266, 6.909], [4.538, 7.1, 5.859], [6.724, 8.22, 5.338], [3.136, 2.155, 10.944], [9.159, 5.322, 15.222], [7.877, 6.436, 6.972], [0.592, 8.653, 8.903], [1.964, 4.451, 10.431], [10.077, 9.801, 9.387], [9.029, 0.399, 9.89], [1.686, 7.836, 11.786], [5.007, 1.1, 13.528], [7.638, 0.006, 9.148], [5.287, 6.803, 14.737], [3.046, 8.739, 11.748], [3.407, 5.007, 6.839], [8.854, 4.558, 8.767], [1.881, 6.295, 12.286], [5.357, 8.448, 6.276], [6.168, 1.225, 12.44], [4.016, 9.436, 6.618], [3.419, 1.185, 13.221], [8.147, 7.855, 6.127], [7.968, 3.675, 6.508], [6.979, 1.038, 6.8], [7.304, 10.127, 7.621], [8.858, 3.756, 15.312], [5.23, 5.767, 10.237], [5.236, 2.029, 14.844], [4.506, 4.257, 7.755], [0.11, 7.644, 7.739], [5.345, 5.358, 8.668], [3.914, 7.701, 14.803], [3.329, 9.028, 8.067], [9.567, 7.525, 5.359], [6.842, 2.643, 7.136], [8.184, 3.411, 11.167], [6.047, 7.315, 13.306], [5.666, 9.166, 11.378], [8.858, 4.32, 12.393], [4.556, 4.469, 10.96], [5.33, 10.134, 14.216], [6.656, 6.203, 10.839], [1.44, 4.778, 11.933], [9.744, 0.375, 16.464], [0.948, 1.207, 12.14], [10.313, 3.485, 23.66], [2.419, 9.004, 14.828], [10.314, 5.348, 19.932], [10.312, 10.176, 22.135], [5.062, 9.057, 21.848], [6.831, 4.949, 19.959], [5.065, 6.111, 19.375], [5.061, 6.335, 21.648], [5.062, 3.806, 21.838], [6.81, 3.486, 23.658], [3.444, 2.337, 19.424], [8.562, 9.061, 21.842], [5.089, 1.049, 19.48], [6.812, 4.924, 22.128], [10.314, 6.292, 23.6], [10.31, 1.042, 23.612], [6.7, 2.26, 19.81], [1.561, 9.056, 21.843], [1.581, 5.163, 17.883], [3.283, 5.1, 19.995], [1.561, 7.583, 23.232], [3.237, 10.322, 19.943], [3.002, 3.724, 18.009], [8.563, 3.811, 21.846], [3.613, 7.334, 18.752], [6.682, 7.345, 19.068], [5.551, 2.01, 17.556], [5.246, 0.448, 16.227], [5.069, 1.085, 21.651], [8.562, 6.338, 21.646], [3.309, 8.732, 23.662], [6.727, 10.287, 20.046], [8.346, 5.06, 17.885], [3.404, 10.149, 16.151], [7.003, 3.488, 18.256], [1.562, 2.337, 23.237], [8.44, 6.293, 19.474], [5.061, 7.585, 23.235], [5.012, 4.628, 17.898], [9.375, 7.298, 18.015], [10.314, 4.922, 22.129], [3.312, 6.289, 23.604], [1.566, 6.333, 21.646], [10.31, 8.733, 23.659], [3.312, 10.17, 22.134], [10.351, 9.037, 17.592], [6.811, 6.292, 23.603], [6.812, 8.734, 23.661], [8.563, 1.09, 21.651], [1.662, 1.154, 19.582], [1.564, 3.804, 21.842], [9.107, 8.578, 15.785], [3.313, 3.483, 23.659], [3.313, 4.922, 22.129], [8.561, 7.588, 23.23], [5.063, 2.338, 23.233], [3.314, 1.041, 23.603], [8.467, 0.934, 19.577], [1.558, 1.083, 21.654], [1.178, 8.264, 18.998], [5.015, 9.982, 18.085], [6.812, 10.176, 22.136], [1.053, 1.552, 16.287], [10.363, 0.337, 20.085], [7.426, 3.425, 16.04], [8.562, 2.338, 23.237], [8.665, 9.759, 18.502], [1.156, 0.294, 14.681], [6.816, 1.043, 23.611], [2.776, 2.661, 16.365], [1.428, 0.127, 17.828], [1.671, 6.393, 19.445], [0.978, 8.608, 13.061], [8.15, 8.11, 12.191], [8.811, 2.554, 18.473], [6.836, 9.512, 12.805], [7.952, 5.523, 12.857], [4.98, 5.255, 14.657], [8.31, 6.703, 16.281], [5.457, 3.754, 15.622], [10.163, 3.044, 15.99], [7.973, 1.727, 12.604], [7.107, 10.193, 16.362], [1.469, 8.372, 16.366], [10.218, 4.025, 18.063], [10.428, 10.345, 13.043], [8.775, 3.228, 13.653], [1.108, 2.648, 18.366], [2.994, 9.135, 18.048], [6.814, 9.134, 18.344]]}, "structure_after_r2SCAN": {"cell_angstrom": [10.5, 10.5, 29.0], "elements": "O O O O O O Si Si O Si Si O Si Si O O O Si O O O O O Si O Si O O O O O O Si O O Si Si Si O Si O O O O Si O O O Si O O Si Si Si O Si O O O Si O Si O O O Si O O O Si O O O Hf O Hf O O Hf O O O O O Hf Hf O O O O O O Hf O Hf O O O O Hf O O O O O O Hf Hf Hf Hf O O Hf O O O Hf Hf O O O Hf O O O Hf Hf Hf O Hf O O O Hf Hf O O Hf O O O O O Hf O O O Sc O O Sc Mg O Mg O O Mg Sc O O Sc Mg", "tags": "010010110101110000001111100001100101110110010101000011100010001111111111211221122212122212112112111122211112121122222122212122222121121112112111111111111111111111", "positions_angstrom": [[6.141, 8.973, 7.633], [10.315, 4.672, 11.986], [9.391, 1.949, 9.393], [10.166, 5.298, 6.587], [0.961, 7.842, 10.288], [6.963, 2.756, 8.746], [8.351, 3.197, 9.506], [8.458, 9.991, 15.643], [1.742, 6.793, 5.815], [4.328, 8.592, 10.74], [8.683, 5.002, 7.193], [8.823, 0.372, 11.498], [7.194, 6.789, 12.282], [2.264, 1.99, 12.324], [5.403, 3.307, 6.788], [3.148, 7.397, 7.992], [1.824, 9.548, 8.316], [3.17, 6.574, 6.587], [3.683, 3.306, 8.766], [4.172, 9.455, 9.383], [8.437, 0.02, 14.076], [2.008, 3.546, 12.866], [6.272, 7.08, 15.963], [3.335, 3.586, 10.289], [4.264, 7.007, 10.408], [0.199, 6.823, 6.338], [8.494, 9.266, 6.909], [4.538, 7.1, 5.859], [6.724, 8.22, 5.338], [3.085, 2.15, 10.937], [9.066, 5.184, 15.267], [7.877, 6.436, 6.972], [0.592, 8.653, 8.903], [1.965, 4.462, 10.436], [10.077, 9.801, 9.387], [9.027, 0.402, 9.887], [1.664, 7.816, 11.756], [4.91, 1.043, 13.528], [7.638, 0.006, 9.148], [5.21, 6.731, 14.739], [3.023, 8.713, 11.72], [3.407, 5.007, 6.839], [8.854, 4.558, 8.767], [1.847, 6.288, 12.29], [5.357, 8.448, 6.276], [6.088, 1.196, 12.46], [4.016, 9.436, 6.618], [3.33, 1.14, 13.198], [8.147, 7.855, 6.127], [7.968, 3.675, 6.508], [6.979, 1.038, 6.8], [7.304, 10.127, 7.621], [8.753, 3.62, 15.32], [5.229, 5.745, 10.244], [5.099, 1.925, 14.877], [4.506, 4.257, 7.755], [0.11, 7.644, 7.739], [5.345, 5.358, 8.668], [3.818, 7.6, 14.773], [3.329, 9.028, 8.067], [9.567, 7.525, 5.359], [6.842, 2.643, 7.136], [8.155, 3.405, 11.156], [6.022, 7.249, 13.343], [5.665, 9.11, 11.363], [8.84, 4.279, 12.401], [4.56, 4.441, 10.961], [5.217, 10.055, 14.167], [6.644, 6.18, 10.868], [1.429, 4.765, 11.936], [9.627, 0.22, 16.503], [0.873, 1.232, 12.157], [10.128, 3.189, 23.63], [2.278, 8.858, 14.815], [10.141, 5.087, 19.908], [10.126, 9.879, 22.104], [4.877, 8.761, 21.817], [6.659, 4.686, 19.934], [4.906, 5.866, 19.355], [4.876, 6.039, 21.618], [4.877, 3.509, 21.808], [6.624, 3.19, 23.627], [3.293, 2.067, 19.407], [8.376, 8.764, 21.812], [4.926, 0.788, 19.454], [6.626, 4.628, 22.098], [10.129, 5.995, 23.57], [10.124, 0.746, 23.581], [6.537, 2.0, 19.806], [1.376, 8.759, 21.813], [1.424, 4.954, 17.872], [3.108, 4.833, 19.961], [1.376, 7.287, 23.201], [3.08, 10.054, 19.917], [2.84, 3.508, 18.038], [8.377, 3.514, 21.815], [3.454, 7.095, 18.763], [6.513, 7.098, 19.072], [5.41, 1.796, 17.564], [5.11, 0.29, 16.193], [4.884, 0.788, 21.62], [8.376, 6.042, 21.615], [3.123, 8.435, 23.632], [6.553, 10.012, 20.014], [8.169, 4.852, 17.863], [3.254, 10.013, 16.112], [6.852, 3.241, 18.26], [1.376, 2.04, 23.206], [8.272, 6.048, 19.452], [4.876, 7.288, 23.204], [4.852, 4.414, 17.857], [9.233, 7.092, 18.038], [10.129, 4.626, 22.098], [3.127, 5.993, 23.573], [1.381, 6.036, 21.615], [10.125, 8.437, 23.628], [3.126, 9.874, 22.103], [10.213, 8.842, 17.606], [6.626, 5.996, 23.572], [6.627, 8.438, 23.63], [8.378, 0.794, 21.62], [1.506, 0.904, 19.57], [1.378, 3.507, 21.811], [8.97, 8.434, 15.79], [3.128, 3.187, 23.628], [3.127, 4.625, 22.098], [8.376, 7.292, 23.2], [4.878, 2.042, 23.202], [3.129, 0.745, 23.573], [8.296, 0.673, 19.542], [1.372, 0.787, 21.623], [1.052, 8.038, 18.97], [4.859, 9.749, 18.023], [6.627, 9.88, 22.105], [0.923, 1.375, 16.306], [10.192, 0.043, 20.032], [7.312, 3.25, 16.003], [8.377, 2.041, 23.207], [8.462, 9.526, 18.437], [1.027, 0.169, 14.675], [6.631, 0.747, 23.58], [2.618, 2.49, 16.38], [1.311, -0.084, 17.812], [1.508, 6.158, 19.427], [0.92, 8.582, 13.004], [8.111, 8.093, 12.232], [8.654, 2.331, 18.488], [6.778, 9.478, 12.824], [7.966, 5.501, 12.871], [4.959, 5.175, 14.641], [8.173, 6.555, 16.297], [5.333, 3.666, 15.637], [10.036, 2.883, 16.007], [7.888, 1.703, 12.585], [6.983, 10.084, 16.303], [1.332, 8.197, 16.339], [10.062, 3.813, 18.071], [10.36, 10.32, 13.022], [8.722, 3.165, 13.643], [0.951, 2.439, 18.41], [2.86, 8.901, 18.014], [6.625, 8.873, 18.29]]}, "run_times": ["melt and quench of 2 cells with the learned potential PET-MAD, 64 runs (162 atoms): 2,001 to 4,975 s each on 4 vCPUs (AMD EPYC, Intel Xeon).", "r²SCAN relaxation, 128 runs (162 atoms): 108 to 693 s each on 16 vCPUs (AMD EPYC, Intel Xeon).", "HSE06 single point, 4 runs (162 atoms): 415 to 692 s each on 16 vCPUs (AMD EPYC)."]}